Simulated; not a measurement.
{"formula": "Ca5Bi", "space_group": "Cmmm", "property": "electric field gradients and quadrupole couplings", "method": {"name": "r²SCAN", "program": "dft", "known_error": "In our tests on 74 crystals, 83 quadrupole couplings of various elements lay typically 10% from the measured ones, and within 25% four times in five, though small ones can be far off."}, "notes": ["The gradients are for atoms at rest. Vzz is the tensor's principal value of largest size. A coupling is the size of eQVzz/h, for the isotope's tabulated quadrupole moment Q (Stone, IAEA, INDC(NDS)-0833, 2021, and for Bi arXiv:2503.19488). A site's number counts its element's sites in the structure's order. The gradients are calculated with harder PAW data than usual, which can change the gradients at elements other than Bi by about a tenth.", "Spin–orbit coupling is left out, which can move the gradients at and beside Bi. In our tests it moved some heavy elements' by next to nothing, and Bi's in Bi₂Se₃ by over half."], "caution": "Some of these results are doubtful; see the notes after them.", "structure": {"cell": {"a": 4.89, "b": 16.621, "c": 5.323}, "sites": [["Ca", "2a", 0, 0, 0], ["Ca", "4i", 0, 0.3317, 0], ["Ca", "4j", 0, 0.1518, 0.5], ["Bi", "2c", 0.5, 0, 0.5]], "relaxed_in": "r²SCAN", "starting_structure": "a calculated one from the Alexandria database"}, "values": {"sites": {"Ca1": {"Vzz_1e21_V_per_m2": -1.81, "asymmetry": 0.17, "isotope": "43Ca", "quadrupole_coupling_size_MHz": 1.79, "highest_NQR_line_MHz": 0.382}, "Ca2": {"Vzz_1e21_V_per_m2": -1.63, "asymmetry": 0.23, "isotope": "43Ca", "quadrupole_coupling_size_MHz": 1.6, "highest_NQR_line_MHz": 0.342}, "Ca3": {"Vzz_1e21_V_per_m2": 0.86, "asymmetry": 0.51, "isotope": "43Ca", "quadrupole_coupling_size_MHz": 0.849, "highest_NQR_line_MHz": 0.177}, "Bi": {"Vzz_1e21_V_per_m2": -17.8, "asymmetry": 0.27, "Vzz_axis": "along a", "isotope": "209Bi", "quadrupole_coupling_size_MHz": 182, "highest_NQR_line_MHz": 30.1}}}, "ground_state": {"method": "r²SCAN", "program": "dft", "energy_above_hull_meV_per_atom": 114, "magnetic_order": "none"}, "notes_on_the_results": {"notes": ["By Löwdin's projections, Bi's p orbital along the axis of Vzz holds 1.43 electrons, and the two across it 1.37 each on average. These counts move charge from anions to cations, so they compare only between sites with like neighbours, and to about 0.03 electron. In our tests an imbalance of under 0.2 electron followed the gradient poorly.", "At Ca1, Ca2 and Ca3, a coarser mesh of k-points may change the gradient by up to a quarter, or by 0.04 × 10²¹ V/m² where it is small."]}, "run_times": {"this_property": ["r²SCAN single point with electric field gradients, 2 runs (6 atoms, 800 eV cutoff): 19 s (900 k-points) and 21 s (1,920 k-points) on 16 vCPUs (AMD EPYC).", "r²SCAN single point (6 atoms, 400 k-points): 11 s on 4 vCPUs (AMD EPYC).", "Together these used 11 vCPU-minutes."]}}